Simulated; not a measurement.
{"formula": "RbLaS2", "space_group": "R-3m", "property": "band gap", "method": {"name": "HSE06, without phonons or spin–orbit coupling, but for the values that name the coupling", "program": "dft", "known_error": "In our tests on 150 semiconductors to which it gave 1 to 4 eV, HSE06 missed the measured gap by 0.3 eV on average, and was up to about 1 eV too narrow in ionic ones."}, "notes": ["Coordinates of k are in the reciprocal axes of the conventional cell."], "values": {"band_gap_eV": 3.47, "gap_type": "indirect", "valence_top_at": "Γ", "conduction_bottom_at": "zone-boundary point k = (0, 0.5, 1)", "least_direct_gap_eV": 3.74, "least_direct_gap_at": "zone-boundary point k = (0, 0.5, 1)", "band_gap_with_spin_orbit_eV": 3.43}, "measured": ["The measured optical gap is 3.84 eV, at room temperature, from photoluminescence excitation spectra, on an Eu-doped single crystal, taken here to be of the form with space group R-3m (Jarý et al., Materials, 2015).", "A measured optical gap includes the effect of vibrations, which usually narrow it, by as much as 1 eV in the widest gaps. The exciton's binding lowers it too, and only some calculations include that. It can lie above a calculated one where the gap is indirect or forbidden, or where it is read from a Tauc plot, which depends on the kind of transition that is assumed.", "Measured on RbLaS2 (R-3m): band gap 3.84 eV (doped, band edge in photoluminescence excitation)."], "structure": {"cell": {"a": 4.296, "c": 22.793}, "sites": [["Rb", "3a", 0, 0, 0], ["La", "3b", 0, 0, 0.5], ["S", "6c", 0, 0, 0.2337]], "relaxed_in": "r²SCAN+rVV10", "starting_structure": "a measured one from the Crystallography Open Database"}, "ground_state": {"method": "r²SCAN+rVV10", "program": "dft", "energy_above_hull_meV_per_atom": 0, "band_gap_eV": 2.92, "magnetic_order": "none"}, "notes_on_the_results": {"notes": ["The gap with spin–orbit coupling is HSE06's, less the 0.04 eV that the coupling takes from the gap in r²SCAN on this structure."]}, "run_times": {"this_property": ["HSE06 single point with band energies (4 atoms, 81 k-points, bands at 2 k-points): 21 s on 16 vCPUs (Intel Xeon).", "r²SCAN single point, 2 runs (4 atoms): 2 s (81 k-points) and 5 s (392 k-points) on 4 vCPUs.", "r²SCAN single point with band energies, 2 runs (4 atoms, 81 k-points): 3 s (bands at 68 k-points) and 3 s (bands at 8 k-points) on 4 vCPUs.", "r²SCAN+SOC single point with band energies (4 atoms, 81 k-points, with a search for the band edges): 22 s on 16 vCPUs (AMD EPYC).", "Together these used 12 vCPU-minutes.", "Of these, the runs added for a study of the band edges with spin–orbit coupling used 6.7 vCPU-minutes."]}}